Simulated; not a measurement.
{"formula": "W17O47", "space_group": "P2/m", "property": "Bader charges", "method": {"name": "r²SCAN+U (U = 3 eV on W), with Bader's analysis of the density", "program": "our DFT code", "known_error": "In our tests on over 100 crystals, our DFT code's and VASP's mean charges of an element differed by 0.01 e in the median, and by about 0.3 e at most, in perchlorates, where our DFT code's match a calculation with all the electrons."}, "notes": ["Sites are numbered by element in the order of the structure's list, and are given only where an element's atoms differ by 0.05 e or more.", "A Bader charge is not an oxidation state: in a salt it's usually smaller, and in an alloy it also counts how the atoms share the space.", "Our own script averages the atoms' charges, and gives any maximum of the density on a bond between two like atoms of a non-metal or metalloid to those atoms.", "Electrons between the atoms, as in an electride, count as an atom's unless the density has a maximum there.", "The values leave out spin–orbit coupling.", "The remaining notes are on the crystal's structure and ground state.", "The magnetic orders were compared without spin–orbit coupling, which is strong on W, and can change which is lowest.", "r²SCAN+U can choose the wrong magnetic order, or give one to a crystal that really has none.", "A U can give moments to a compound with one d electron that really has none, as it does the metal SrVO₃, and VO₂, whose ions really pair."], "caution": "The crystal's structure or ground state is in some doubt; see the notes after the results.", "values": {"mean_charges_e": {"W": 3.11, "O": -1.12}, "charges_of_unlike_sites_e": {"W1": 2.93, "W2": 3.19, "W3": 3.21, "W4": 3.15, "W5": 3.1, "W6": 3.15, "W7": 2.86, "W8": 3.17, "W9": 3.14, "O1": -1.12, "O2": -1.09, "O3": -1.1, "O4": -1.21, "O5": -1.09, "O6": -1.09, "O7": -1.07, "O8": -1.2, "O9": -1.21, "O10": -1.07, "O11": -1.11, "O12": -1.07, "O13": -1.22, "O14": -1.12, "O15": -1.2, "O16": -1.07, "O17": -1.13, "O18": -1.13, "O19": -1.11, "O20": -1.1, "O21": -1.12, "O22": -1.12, "O23": -1.13, "O24": -1.12}, "mean_basin_volumes_Å3": {"W": 9.2, "O": 14.1}}, "structure": {"cell": {"a": 12.415, "b": 3.788, "c": 18.912, "beta": 102.74}, "sites": [["W", "1a", 0, 0, 0], ["W", "2m", 0.003, 0, 0.1945], ["W", "2m", 0.0778, 0, 0.6239], ["W", "2m", 0.218, 0, 0.465], ["W", "2m", 0.259, 0, 0.7844], ["W", "2m", 0.281, 0, 0.9598], ["W", "2m", 0.3064, 0, 0.2878], ["W", "2m", 0.3898, 0, 0.6493], ["W", "2m", 0.4705, 0, 0.1437], ["O", "1b", 0, 0.5, 0], ["O", "2m", 0.0332, 0, 0.106], ["O", "2m", 0.0722, 0, 0.4007], ["O", "2m", 0.093, 0, 0.733], ["O", "2m", 0.1197, 0, 0.5396], ["O", "2m", 0.1408, 0, 0.2487], ["O", "2m", 0.1608, 0, 0.9984], ["O", "2m", 0.1734, 0, 0.86], ["O", "2m", 0.2425, 0, 0.6753], ["O", "2m", 0.2804, 0, 0.3881], ["O", "2m", 0.3384, 0, 0.5495], ["O", "2m", 0.3623, 0, 0.1931], ["O", "2m", 0.3729, 0, 0.882], ["O", "2m", 0.3935, 0, 0.0456], ["O", "2m", 0.4112, 0, 0.7626], ["O", "2m", 0.463, 0, 0.3371], ["O", "2n", 0.0101, 0.5, 0.8045], ["O", "2n", 0.0809, 0.5, 0.631], ["O", "2n", 0.2149, 0.5, 0.4703], ["O", "2n", 0.2595, 0.5, 0.7831], ["O", "2n", 0.2874, 0.5, 0.9563], ["O", "2n", 0.3043, 0.5, 0.2853], ["O", "2n", 0.3836, 0.5, 0.6517], ["O", "2n", 0.4793, 0.5, 0.1419]], "relaxed_in": "r²SCAN+U (U = 3 eV on W)", "starting_structure": "a calculated one from the Materials Project"}, "ground_state": {"method": "r²SCAN+U", "program": "our DFT code", "energy_above_hull_meV_per_atom": 0, "magnetic_order": "ferromagnetic", "kind_of_order_is_decided_in_this_method": false}, "notes_on_the_results": {"notes": ["The basins leave out 5% of the cell, where the density is under 0.001 electrons per bohr³.", "The remaining notes are on the crystal's structure and ground state.", "One compound that might be among its lowest competing phases, W₈O₂₁ (from the Materials Project, space group Pbam, with 116 atoms in its primitive cell), went uncalculated, so the energy above the hull may be too low.", "The magnetic order is undecided, since the lowest states are too close to rank with confidence.", "The ground state's Fermi level lies about 1.4 eV above a gap of about 1.0 eV, with 8 electrons between them for every 64 atoms.", "The crystal comes out as a metal with its U, which suits insulators: a U favours moments, and an order of charges or orbitals that would open a gap can be missed."]}, "run_times": {"this_property": ["Our DFT code, r²SCAN+U single point with Bader charges (64 atoms, 108 k-points, spin-polarised): 7.6 min on 16 vCPUs (AMD EPYC)."]}}